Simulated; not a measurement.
{"formula": "Li3NbO4", "space_group": "P2/c", "property": "point defect", "of": {"defect": "Nb on Li's site", "site": ["Li", "2e", 0, 0.0884, 0.25]}, "method": {"name": "r²SCAN supercell at one k-point, searched from several starting structures in PBEsol, relaxed in VASP, given its energies by single points in our DFT code, corrected for its size, and set against HSE06's band edges", "program": "VASP 6.6.1 for the supercells' structures, with our DFT code for their energies, our DFT code for the band edges and the permittivity, our DFT code for the search for higher spins, and pydefect 0.10.1 for the correction", "known_error": "This sort of defect wasn't checked systematically, but donors' levels deeper than 0.1 eV were 0.4 eV from measured ones on average, and anion vacancies' 0.6 eV; formation energies were 0.5 eV off for Schottky and Frenkel pairs, nearly all in halides, and a like calculation of neutral oxygen vacancies was 0.8 eV off. All those tests but the oxygen vacancies' had VASP's energies for the supercells, and not our DFT code's. For those energies the cells weren't relaxed again in our DFT code, which would usually change the energies only slightly. A capture's relaxation and emission peak are more sensitive to that."}, "notes": ["Where Nb has a partly filled d or f shell, its levels are less sure, since r²SCAN misplaces such a shell.", "The remaining notes are on the crystal's structure and ground state.", "In a wide-gap oxide of Ti, V, Nb, Ta, Mo or W, the gap in r²SCAN is typically 0 to 15% below the measured edge of absorption, by our tests."], "caution": "Some of these results are doubtful; see the notes after them.", "values": {"host_band_gap_eV": 5.48, "stable_charges": [4, 2, 1, 0, -1, -2, -4], "further_charges_may_be_stable": true, "transition_levels": [{"charges": "+4/+2", "above_valence_band_eV": 3.5, "below_conduction_band_eV": 1.98}, {"charges": "+2/+1", "above_valence_band_eV": 3.93, "below_conduction_band_eV": 1.55}, {"charges": "+1/0", "above_valence_band_eV": 4.17, "below_conduction_band_eV": 1.31}, {"charges": "0/-1", "above_valence_band_eV": 4.47, "below_conduction_band_eV": 1.01}, {"charges": "-1/-2", "above_valence_band_eV": 5.0, "below_conduction_band_eV": 0.48}, {"charges": "-2/-4", "above_valence_band_eV": null, "below_conduction_band_eV": null}], "formation_energy_with_fermi_level_at_valence_band_top_eV": {"+4": -13.09, "+3": -9.57, "+2": -6.08, "+1": -2.15, "0": 2.01, "-1": 6.49, "-2": 11.49, "-4": null}, "formation_energy_with_fermi_level_in_mid_gap_eV": -2.13, "growth_for_these_energies": {"favours_the_defect": "most", "chemical_potentials_from_elements_at_0_K_eV": {"Nb": -0.9, "Li": -1.02}, "in_equilibrium_with": ["solid LiNbO₂ from the Materials Project"]}, "opposite_growth": {"chemical_potentials_from_elements_at_0_K_eV": {"Nb": -8.79, "Li": -2.59}, "in_equilibrium_with": ["O₂ gas at 1000 K and 1 bar", "solid Li₈Nb₂O₉ from the Materials Project"], "adds_to_formation_energy_eV": 6.32}, "unpaired_electrons": {"+4": 0, "+2": 0, "+1": 1, "0": 0, "-1": 1, "-2": 2, "-4": null}, "capture_of_a_carrier": {"charge_before": 2, "captures": "hole", "zero_phonon_line_eV": 3.49, "relaxation_energy_eV": 1.1, "mean_phonon_energy_meV": 66, "huang_rhys_factor": 16.8, "classical_barrier_to_nonradiative_capture_eV": 1.29, "emission_peak_if_radiative_eV": 2.39, "emission_width_at_300_K_eV": 0.69}}, "structure": {"cell": {"a": 5.11, "b": 6.009, "c": 5.109, "beta": 108.78}, "sites": [["Li", "2e", 0, 0.0884, 0.25], ["Li", "2e", 0, 0.6283, 0.25], ["Li", "2f", 0.5, 0.8713, 0.25], ["Nb", "2f", 0.5, 0.3416, 0.25], ["O", "4g", 0.257, 0.136, 0.0172], ["O", "4g", 0.2749, 0.3901, 0.4976]], "relaxed_in": "r²SCAN", "starting_structure": "a calculated one from the Open Quantum Materials Database"}, "ground_state": {"method": "r²SCAN", "program": "our DFT code", "energy_above_hull_meV_per_atom": 6, "magnetic_order": "none"}, "notes_on_the_results": {"notes": ["Charges from +4 to −4 were calculated, in a supercell of 96 atoms whose images lie 9.8 Å apart. There, at one mean-value k-point, away from Γ, VASP relaxed 36 defect structures with PBEsol, and then, with r²SCAN, the best at each charge that the defect held. A relaxation stops, often at its first step in the second functional, once it is predicted to gain under 4 meV more in the first or 8 meV in the second, and that gain is counted. One that runs out of steps may have up to 50 meV left. The size correction (after Kumagai and Oba) uses a static permittivity of 15 to 29 by axis. Of three sites it is on the one that is lowest at a charge of +4, by 0.21 and 0.62 eV in PBEsol. Its other charges were started only there, and on another site its levels may differ.", "Aligned by the mean electrostatic potential, HSE06's valence-band top lies 0.76 eV below r²SCAN's, and its conduction-band bottom 0.40 eV above r²SCAN's, whose gap is 4.32 eV with the supercell's settings. Unless it is said below, a deep level stays put while those edges move, so its depth changes by that edge's shift.", "The formation energies and levels are from single points in our DFT code with r²SCAN, at the same k-point, on the structures that VASP relaxed: the perfect cell's and the defect's at charges of +4, +3, +2, +1, 0, −1, −2, −3 and −4. The elements' energies are our DFT code's too, as the chemical potentials are. The structures, the spins, the orbitals that decide which states count and the relaxation that follows a capture are VASP's. So are r²SCAN's own gap and band edges above, and the energy by which the perfect crystal traps a carrier, which therefore compares only roughly with the energies here.", "The level (+4/+2) takes more than one electron at once, but there the charge +3 lies 0.01 eV higher, so near that a negative U isn't shown. A charge between −2 and −4 may be stable too.", "At a charge of +4, it has 6 O at 1.98 to 2.10 Å, where Li had 6 O at 2.06 to 2.39 Å. At a charge of +2, it has 6 O at 2.00 to 2.17 Å, where Li had 6 O at 2.06 to 2.39 Å, and lies 0.3 Å off the site. At a charge of +1, with one unpaired electron and 67% of the atoms' spin on one Nb, it has 6 O at 2.04 to 2.20 Å, where Li had 6 O at 2.06 to 2.39 Å, and lies 0.3 Å off the site. At a charge of 0, it has 6 O at 2.10 to 2.17 Å, where Li had 6 O at 2.06 to 2.39 Å, and lies 0.3 Å off the site. At a charge of −1, with one unpaired electron and 64% of the atoms' spin on one Nb, it has 6 O at 2.13 to 2.18 Å, where Li had 6 O at 2.06 to 2.39 Å, and lies 0.3 Å off the site.", "Where a closed shell's last filled and first empty orbitals lay close in energy and were at least partly localised, our DFT code relaxed it in r²SCAN both without spin and as a triplet. For the charge of 0, where they lay 0.89 eV apart, the triplet lies 0.18 eV higher than the closed shell. For the charge of −4, where they lay 0.55 eV apart, the triplet was then relaxed in VASP too, and there it lies 0.09 eV lower than the closed shell, and so takes its place. So the spin at −4 is unsure in r²SCAN. No state with opposed spins and no net moment was sought.", "At a charge of +2 the defect can capture a hole from the valence-band top, which frees 3.49 eV. The atoms then move, and give 1.10 eV to phonons, so the emission peaks at 2.39 eV. Of that relaxation, 0.42 eV is the correction for the cell's size, mostly for the ions' polarisation beyond it. The motion and its forces are only those within the cell. By the forces that set off that motion, the phonons' mean energy is 66 meV, and so the Huang–Rhys factor is 17. That makes the band 0.64 eV wide at half its height in the cold, and 0.69 eV at 300 K. The two states' parabolas cross 1.3 eV up, which is the classical barrier to capture without light. Any error in HSE06's gap passes into these energies. This capture is at the level (+3/+2), 3.49 eV above the valence-band top and 1.99 eV below the conduction-band bottom. That isn't among the levels above, since the state at a charge of +3 misses being stable by 0.01 eV where it comes nearest. In that state, with one unpaired electron and 78% of the atoms' spin on two Nb, it has 6 O at 1.99 to 2.12 Å, where Li had 6 O at 2.06 to 2.39 Å. Stiff modes rule the phonons' mean energy, so the Huang–Rhys factor is a lower bound. This isn't the light of a transition within Nb's own d or f shells, which wasn't calculated. The hole is taken from its band's edge, though by this method it first traps itself in this crystal, by 0.72 eV, which would lower the zero-phonon line by as much. In our tests in GaN, this method's emission peaks were 0.15 to 0.9 eV too low.", "These numbers aren't settled, and are only for information. With the Fermi level at the valence-band top, the formation energy came out at 16.62 eV at a charge of −3.", "O₂ is taken as no richer than at 1000 K and 1 bar, and all else is at 0 K. With the Fermi level less than 3.27 eV above the valence-band top, or near enough to the conduction-band bottom, its energy may be below zero, and if so it would form until it had pushed the Fermi level back.", "The size correction reaches 2.1 eV, so the energy at a charge of +4 is less sure. By this method, the last electron at a charge of −2 and −4 is bound hardly more deeply, if at all, than one that traps itself in the perfect crystal, which gains 0.81 eV with its self-interaction avoided. So it may belong or pass to the host, and those charges may not be stable. The charge +1 is stable by only 0.12 eV, which is within this method's error, so it may not be stable at all. Its structure at a charge of −2 and −4 isn't described here, and may differ by bonds that are broken or made. Each charge's spin was chosen at a k-point that splits degenerate levels, and in PBEsol unless another came close there or a triplet was run as above, so a higher one may be the true one. Only the nearest neighbours are listed, so longer bonds may be left out. In such a compound of Nb, HSE06's gap may be too wide as well as too narrow, and the levels' depths err with it. The edges' error also passes into the formation energies of charged states, and of those with a shallow or localised carrier.", "At one or more charges, the potentials at the distant atoms, on which the correction for the supercell's size is aligned, disagree among themselves. So that correction is unusually uncertain there, and the values that it's likeliest to spoil aren't given.", "The remaining notes are on the crystal's structure and ground state.", "The crystal lies 6 meV per atom above another structure of this formula, a measured one (COD 2009724) in space group I-43m."]}, "run_times": {"this_property": ["Our DFT code, r²SCAN single point (16 atoms, 60 k-points): 5 s on 4 vCPUs (Intel Xeon).", "Our DFT code, HSE06 single point with band energies (16 atoms, 45 k-points, bands at 6 k-points): 29 s on 16 vCPUs (AMD EPYC).", "Our DFT code, r²SCAN single point with band energies (16 atoms, 144 k-points, bands at 4 k-points): 9 s on 4 vCPUs (Intel Xeon).", "Our DFT code, r²SCAN DFPT Γ-point phonons, permittivity and Born charges with their ground state (16 atoms, 60 k-points, further k-points of its own for the field's response): 24 s on 16 vCPUs (AMD EPYC).", "pydefect, finite-size charge corrections, 45 runs: 2 to 4 s each on 4 vCPUs, summing to 2.0 min.", "Our DFT code, r²SCAN relaxation of a supercell's atoms, to compare its spins, 4 runs (96 atoms, 1 k-point): from 67 s (4 steps) to 17 min (spin-polarised, 8 steps) on 4 vCPUs (Intel Xeon), summing to 28 min.", "Our DFT code, r²SCAN single point, 10 runs (96 atoms, 1 k-point): from 14 s to 1.9 min (spin-polarised, charged cell) on 4 vCPUs (Intel Xeon), summing to 12 min.", "Its runs, timed or not, include those on the perfect crystal, and any on an element, but not those behind its hull of competing phases."]}}